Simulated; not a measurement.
{"material": "amorphous SiO₂/largely crystalline HfO₂ with an oxide layer of Y", "family": "dipole layers between amorphous silica and largely crystalline hafnia", "design": {"dopant": "Y", "codopant": null, "share": 50}, "added_cations_1e14_per_cm2": {"Y": 7.26}, "method": "Learned potentials made this structure. NEP89 quenched the two films, and PET-MAD relaxed them, and then, with every mass set to 25 u, melted the middle of the stack at 5000 K, held it at 3200 K for 4.5 ps, cooled it to 1400 K in 9 ps and then to 100 K, and relaxed it. r²SCAN at 500 eV (PAW, Γ point, dipole correction) then relaxed it for up to 12 steps, towards 0.12 eV/Å. Atoms tagged 0 stayed where the potentials put them, and those tagged 2 moved as one body. The undoped stacks' and crystalline oxides' values were calculated beforehand in the DFT code, with the same PAW files. A threshold shift is the vacuum step of a blank, which is the same stack with a layer of HfO₂, less this stack's.", "check_against_measurements": "This method missed its check: for six elements, differences between mean shifts were 0.32 V off, where 0.25 was allowed and predicting no change gives 0.44. That supports a large change's direction, and not its size. The other quantities are unchecked. Measured with Y alone, in other stacks: −0.14 V for 0.1 nm of its oxide, and −0.22 V for 0.7 nm (Zheng et al., IEEE Transactions on Electron Devices, 2022).", "limits": "There is no silicon channel, gate metal or fixed charge, and the layer was put at the interface by hand. The potentials have no explicit long-range electrostatics. PET-MAD's energies favour large dipoles more than r²SCAN's do, so it probably exaggerates differences between layers. The slab's free faces can set its gap. The melt's height is fixed by an assumed volume for each oxide, which the added thickness mostly repeats.", "note": "This is one small glass. Its step scatters from glass to glass by 0.6 to 1.2 V, depending on the layer, so only the mean of many is a prediction. A state's shares are as the DFT code divides it among the atoms, and another division would give other shares.", "zero_of_the_shifts": "The blank only adds HfO₂ to HfO₂, which should shift nothing, yet its vacuum step lies 0.26 ± 0.05 V from that of the stack with no layer, for an unknown cause. So the zero of these shifts is unsure by about that much, and those from the blank were mostly more negative than the measured ones.", "threshold_shift_of_all_cells_V": {"mean": -0.468, "standard_error": 0.07, "cells": 128, "mean_from_the_stack_with_no_layer": -0.203}, "r2SCAN": {"vacuum_step_hafnia_less_silica_eV": -2.442, "slab_gap_eV": 3.191, "highest_filled_state_shares": {"O": 0.95, "Si": 0.02, "Hf": 0.0, "Y": 0.03}, "lowest_empty_state_shares": {"O": 0.39, "Si": 0.0, "Hf": 0.61, "Y": 0.0}, "threshold_shift_V": 0.439, "largest_force_left_eV_per_angstrom": 0.105, "dopants": {"Y": {"effective_coordination_number": 5.19, "oxygen_bond_angstrom": 2.235, "share_of_its_oxygens_on_Si": 0.58, "share_of_its_oxygens_on_Hf": 0.5}}, "Si_O_Si_bridges": 39, "oxygens_on_one_Si": 18, "O_O_bonds": 0}, "structure_from_the_learned_potentials": {"cell_angstrom": [10.5, 10.5, 30.0], "elements": "O O Si O Si Si Si O O O O Si O O O O O O O Si O Si O Si O Si Si O O Si O Si O O O O O Si O O Si O Si Si O O Si O O O O Si Si O O O Si O Si O O O O O O O O Si O Si Si O Hf O O Hf O Hf O O Hf O Hf O O O O O Hf Hf O O Hf O O O O Hf O O Hf O O O O O O O Hf Hf O O O O Hf O Hf O Hf Hf O O Hf Hf Hf O O Hf O O Hf O Hf O O O O Hf O Hf O O O O O O Y O O Y O Y O Y Y O O O Y O O Y Y O", "tags": "01110001101101101001010101101101101111000100010111111011000110001001110122111111122221211221121121211211112212212122222112221121222221112211212111111111111111111111", "positions_angstrom": [[1.367, 3.552, 9.305], [0.656, 5.116, 11.542], [6.804, 5.036, 9.784], [3.769, 5.252, 11.052], [2.68, 0.043, 7.51], [1.785, 3.06, 7.809], [7.221, 2.867, 6.194], [3.553, 9.334, 13.626], [6.629, 9.296, 11.896], [1.906, 1.447, 7.742], [7.292, 1.237, 11.159], [2.24, 10.215, 13.463], [5.672, 4.278, 8.897], [2.221, 7.465, 16.604], [4.952, 6.694, 12.95], [3.459, 10.0, 8.856], [2.779, 1.279, 13.467], [0.466, 3.497, 6.884], [2.461, 7.602, 8.836], [0.281, 3.385, 15.468], [6.526, 1.433, 5.792], [3.555, 7.837, 17.366], [8.234, 2.994, 7.546], [7.556, 10.116, 10.877], [9.153, 5.465, 6.816], [4.691, 6.56, 11.39], [8.255, 10.451, 15.709], [6.089, 9.77, 7.026], [9.163, 9.981, 11.289], [2.658, 2.794, 13.968], [8.081, 5.749, 9.134], [0.104, 9.18, 11.205], [10.332, 2.594, 11.267], [5.876, 3.805, 6.407], [1.066, 3.203, 14.007], [10.439, 7.642, 11.676], [6.093, 6.198, 10.653], [0.96, 3.636, 10.883], [10.291, 7.312, 8.129], [7.688, 7.738, 7.604], [4.943, 3.433, 7.717], [0.582, 1.898, 16.174], [8.811, 6.591, 7.937], [9.366, 3.856, 6.664], [3.839, 0.305, 6.362], [3.942, 7.95, 10.913], [5.399, 0.698, 6.759], [2.395, 3.072, 11.504], [8.792, 5.717, 12.695], [7.226, 3.045, 13.011], [1.231, 10.166, 14.779], [10.317, 6.209, 12.499], [6.681, 2.7, 11.522], [5.242, 8.067, 8.816], [7.412, 3.806, 10.617], [0.357, 6.433, 14.037], [3.756, 8.474, 9.388], [8.5, 3.417, 5.274], [6.584, 8.789, 8.194], [5.066, 2.846, 11.371], [0.822, 4.541, 16.439], [1.533, 9.385, 7.213], [3.312, 3.668, 7.507], [7.314, 9.8, 9.243], [7.678, 0.953, 16.911], [0.505, 9.265, 9.606], [5.182, 1.82, 7.949], [0.636, 0.23, 16.161], [1.71, 0.053, 17.381], [3.805, 3.8, 11.718], [1.046, 8.33, 8.392], [1.226, 9.923, 12.178], [8.404, 9.522, 23.192], [4.906, 0.458, 24.719], [8.372, 4.024, 21.081], [1.289, 10.468, 19.45], [1.534, 9.176, 21.032], [4.978, 5.207, 19.128], [1.31, 1.403, 20.988], [4.924, 9.228, 20.874], [10.091, 2.601, 20.591], [10.151, 5.39, 22.91], [1.399, 4.271, 23.196], [3.154, 0.134, 22.907], [3.152, 5.382, 22.901], [9.709, 9.974, 16.458], [10.154, 0.14, 22.899], [6.685, 9.024, 18.817], [1.277, 5.152, 19.456], [6.653, 6.858, 24.292], [1.401, 0.456, 24.72], [3.75, 3.91, 13.371], [4.916, 10.178, 18.729], [1.399, 2.899, 24.67], [3.314, 0.885, 19.452], [8.411, 1.483, 20.789], [4.898, 2.9, 24.674], [8.579, 5.43, 18.846], [3.151, 2.856, 22.714], [4.689, 8.94, 16.943], [6.857, 2.736, 20.61], [8.4, 5.71, 24.726], [3.247, 8.591, 18.862], [5.011, 6.614, 20.817], [10.239, 9.18, 19.13], [2.32, 3.386, 18.969], [10.152, 8.113, 22.713], [6.652, 8.111, 22.709], [6.684, 7.866, 20.558], [10.153, 6.86, 24.298], [4.903, 5.709, 24.715], [1.344, 6.646, 20.912], [10.154, 2.864, 22.712], [4.797, 1.086, 17.207], [3.153, 6.855, 24.288], [3.153, 8.108, 22.705], [10.154, 1.607, 24.294], [6.654, 0.139, 22.902], [6.654, 1.605, 24.297], [2.931, 2.532, 20.652], [10.294, 1.261, 19.038], [8.404, 0.457, 24.72], [1.402, 9.522, 23.191], [3.153, 1.605, 24.298], [10.179, 7.838, 20.574], [4.873, 3.673, 20.729], [8.402, 8.152, 24.665], [3.207, 7.613, 20.687], [4.902, 8.15, 24.663], [8.405, 2.898, 24.667], [4.902, 4.267, 23.195], [6.654, 5.386, 22.904], [8.403, 4.274, 23.197], [3.165, 3.042, 15.484], [8.346, 9.178, 21.039], [8.492, 6.702, 20.471], [1.405, 8.15, 24.664], [4.904, 9.521, 23.191], [6.243, 1.222, 19.335], [6.273, 2.455, 17.276], [1.405, 5.709, 24.721], [1.366, 3.973, 21.136], [6.648, 2.86, 22.716], [10.442, 6.511, 18.757], [8.558, 6.182, 16.946], [4.546, 6.476, 17.343], [5.583, 8.608, 13.642], [6.303, 3.594, 15.672], [3.124, 5.944, 19.332], [9.26, 2.119, 12.998], [7.079, 3.747, 18.77], [7.66, 4.886, 14.277], [10.046, 4.006, 19.125], [2.858, 2.102, 17.333], [8.426, 0.04, 19.123], [4.628, 3.796, 17.684], [9.274, 3.51, 14.937], [8.69, 0.603, 14.341], [6.67, 7.523, 16.882], [6.198, 6.38, 15.138], [6.638, 6.355, 18.902], [0.264, 6.635, 16.15], [4.572, 4.886, 15.6], [7.258, 9.182, 15.496]]}, "structure_after_r2SCAN": {"cell_angstrom": [10.5, 10.5, 30.0], "elements": "O O Si O Si Si Si O O O O Si O O O O O O O Si O Si O Si O Si Si O O Si O Si O O O O O Si O O Si O Si Si O O Si O O O O Si Si O O O Si O Si O O O O O O O O Si O Si Si O Hf O O Hf O Hf O O Hf O Hf O O O O O Hf Hf O O Hf O O O O Hf O O Hf O O O O O O O Hf Hf O O O O Hf O Hf O Hf Hf O O Hf Hf Hf O O Hf O O Hf O Hf O O O O Hf O Hf O O O O O O Y O O Y O Y O Y Y O O O Y O O Y Y O", "tags": "01110001101101101001010101101101101111000100010111111011000110001001110122111111122221211221121121211211112212212122222112221121222221112211212111111111111111111111", "positions_angstrom": [[1.367, 3.552, 9.305], [0.619, 5.05, 11.491], [6.804, 5.041, 9.782], [3.822, 5.277, 11.257], [2.68, 0.043, 7.51], [1.785, 3.06, 7.809], [7.221, 2.867, 6.194], [3.628, 9.134, 13.567], [6.634, 9.326, 11.858], [1.906, 1.447, 7.742], [7.377, 1.223, 11.066], [2.339, 9.995, 13.285], [5.672, 4.278, 8.897], [2.312, 6.85, 16.476], [5.16, 6.803, 12.963], [3.459, 10.0, 8.856], [2.907, 1.019, 13.068], [0.466, 3.497, 6.884], [2.461, 7.602, 8.836], [0.406, 2.866, 15.439], [6.526, 1.433, 5.792], [3.656, 7.139, 17.236], [8.234, 2.994, 7.546], [7.569, 10.094, 10.834], [9.153, 5.465, 6.816], [4.76, 6.61, 11.442], [8.373, 9.845, 15.631], [6.089, 9.77, 7.026], [9.181, 9.965, 11.313], [2.803, 2.402, 13.854], [8.081, 5.749, 9.134], [0.077, 9.047, 11.174], [10.393, 2.496, 11.352], [5.876, 3.805, 6.407], [1.259, 2.829, 14.034], [10.303, 7.533, 11.66], [6.09, 6.222, 10.604], [0.971, 3.568, 10.892], [10.291, 7.312, 8.129], [7.688, 7.738, 7.604], [4.943, 3.433, 7.717], [0.696, 1.409, 16.207], [8.811, 6.591, 7.937], [9.366, 3.856, 6.664], [3.839, 0.305, 6.362], [3.943, 7.944, 10.911], [5.399, 0.698, 6.759], [2.445, 3.077, 11.476], [8.711, 5.54, 12.65], [7.322, 2.822, 12.976], [1.358, 9.994, 14.602], [10.217, 6.058, 12.454], [6.735, 2.673, 11.483], [5.242, 8.067, 8.816], [7.426, 3.821, 10.621], [0.271, 6.174, 14.004], [3.756, 8.474, 9.388], [8.5, 3.417, 5.274], [6.584, 8.789, 8.194], [5.119, 2.826, 11.352], [0.894, 4.044, 16.43], [1.533, 9.385, 7.213], [3.312, 3.668, 7.507], [7.314, 9.8, 9.243], [7.848, 0.249, 16.92], [0.505, 9.265, 9.606], [5.182, 1.82, 7.949], [0.751, -0.242, 16.049], [1.81, -0.59, 17.241], [3.856, 3.766, 11.753], [1.046, 8.33, 8.392], [1.261, 9.706, 12.084], [8.493, 8.696, 23.058], [4.995, -0.369, 24.585], [8.477, 3.224, 20.984], [1.383, 9.718, 19.304], [1.623, 8.39, 20.884], [5.061, 4.467, 19.035], [1.412, 0.626, 20.845], [5.017, 8.433, 20.783], [10.182, 1.833, 20.454], [10.24, 4.564, 22.776], [1.488, 3.444, 23.062], [3.243, -0.692, 22.773], [3.241, 4.555, 22.767], [9.881, 9.385, 16.224], [10.243, -0.687, 22.765], [6.764, 8.269, 18.707], [1.342, 4.377, 19.266], [6.742, 6.031, 24.158], [1.49, -0.37, 24.586], [3.83, 3.656, 13.416], [5.026, 9.452, 18.603], [1.488, 2.072, 24.536], [3.43, 0.141, 19.32], [8.507, 0.707, 20.676], [4.987, 2.073, 24.54], [8.656, 4.701, 18.659], [3.24, 2.029, 22.58], [4.786, 8.232, 16.791], [6.954, 1.967, 20.497], [8.49, 4.883, 24.592], [3.356, 7.857, 18.742], [5.098, 5.837, 20.694], [10.335, 8.419, 18.968], [2.403, 2.621, 18.816], [10.241, 7.286, 22.579], [6.741, 7.285, 22.575], [6.765, 7.088, 20.425], [10.242, 6.034, 24.164], [4.992, 4.882, 24.581], [1.407, 5.858, 20.754], [10.243, 2.037, 22.578], [4.978, 0.33, 17.067], [3.242, 6.028, 24.155], [3.242, 7.281, 22.571], [10.243, 0.78, 24.16], [6.743, -0.688, 22.768], [6.743, 0.778, 24.163], [3.016, 1.78, 20.507], [10.375, 0.496, 18.915], [8.493, -0.37, 24.586], [1.492, 8.695, 23.057], [3.242, 0.778, 24.164], [10.264, 7.062, 20.418], [4.959, 2.911, 20.636], [8.491, 7.325, 24.531], [3.271, 6.834, 20.549], [4.991, 7.323, 24.529], [8.494, 2.072, 24.534], [4.991, 3.44, 23.061], [6.743, 4.56, 22.77], [8.492, 3.447, 23.063], [3.41, 2.306, 15.349], [8.441, 8.379, 20.912], [8.575, 5.919, 20.32], [1.494, 7.324, 24.53], [4.993, 8.694, 23.057], [6.322, 0.453, 19.269], [6.434, 1.747, 17.186], [1.494, 4.882, 24.587], [1.453, 3.199, 20.981], [6.737, 2.033, 22.582], [10.505, 5.785, 18.614], [8.626, 5.496, 16.767], [4.605, 5.768, 17.275], [5.7, 8.668, 13.655], [6.526, 2.895, 15.65], [3.2, 5.17, 19.227], [9.197, 1.571, 12.815], [7.21, 3.0, 18.688], [7.939, 4.478, 14.336], [10.099, 3.263, 19.0], [3.057, 1.38, 17.194], [8.507, -0.723, 19.034], [4.754, 3.025, 17.625], [9.423, 2.913, 14.849], [8.554, 0.117, 14.271], [6.722, 6.841, 16.75], [6.264, 5.604, 15.111], [6.724, 5.601, 18.749], [0.325, 6.154, 16.111], [4.758, 4.162, 15.56], [7.398, 8.554, 15.462]]}, "run_times": ["melt and quench of 2 cells with the learned potential PET-MAD, 64 runs (164 atoms): 2,638 to 8,267 s each on 4 vCPUs (AMD EPYC, Intel Xeon).", "r²SCAN relaxation, 128 runs (164 atoms): 107 to 719 s each on 16 vCPUs (AMD EPYC, Intel Xeon).", "HSE06 single point, 4 runs (164 atoms): 399 to 619 s each on 16 vCPUs (AMD EPYC, Intel Xeon)."]}